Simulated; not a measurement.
{"formula": "YbPt4Hg", "space_group": "F-43m", "property": "relaxed structure and formation energy", "method": {"name": "r²SCAN", "program": "dft", "known_error": "On alloys and other crystals with few anions or none in our tests, it missed measured formation enthalpies by 0.05 eV per atom and volumes by 1.5% on average. Its competing phases and elements may have used any of our builds. Put on one zero, their energies agreed within 0.13 meV per atom in nine of ten, but about one magnetic run in fifty ended in another state."}, "notes": ["A learned potential took the relaxation's first steps, and DFT finished it. No distortion of lower symmetry was looked for, except any that an order of spins or orbitals brings, so the crystal may be unstable against one.", "The values with spin–orbit coupling rest on a further run, with no atom moved and the spins started along c. All the others leave it out.", "The hull is built from a list of measured and predicted phases of these elements, in the same method. Most of those were relaxed by a learned potential and then loosely by DFT, which in a few left the potential's cell as it was.", "In our tests the cohesive energies of 22 transition metals missed by 0.4 eV per atom on average, and a compound carries its elements' errors in proportion.", "The states at the Fermi level are averaged over about 0.1 eV.", "The formation energy is relative to fcc Yb, fcc Pt and solid Hg.", "Our list of phases has no other structure of this formula, so none was compared.", "r²SCAN binds trivalent Yb too weakly, by about 0.6 eV for each Yb atom beyond its usual error, and divalent YbCl₂ by 0.4, in our tests against measurement. It also puts Yb's filled 4f levels too high, which narrows the gap of a compound of divalent Yb or closes it."], "caution": "Some of these results are doubtful; see the notes after them.", "values": {"formation_energy_eV_per_atom": -0.713, "energy_above_hull_meV_per_atom": 0, "cohesive_energy_eV_per_atom": 4.91, "band_gap_eV": 0.0, "states_at_fermi_level_per_eV_per_atom": 1.1, "unenhanced_sommerfeld_coefficient_mJ_per_K2_per_mol_of_atoms": 2.59, "density_g_per_cm3": 17.7, "volume_Å3_per_atom": 18.04, "magnetic_order": "ferromagnetic", "kind_of_order_is_decided_in_this_method": true, "net_moment_μB_per_formula_unit": 0.39, "formation_energy_with_spin_orbit_eV_per_atom": -0.709, "band_gap_with_spin_orbit_eV": 0.0, "states_at_fermi_level_with_spin_orbit_per_eV_per_atom": 1.59, "dimensions_of_bonding": 3, "is_polar": false, "nearest_neighbours_Å": {"Pt–Pt": 2.67, "Pt–Hg": 3.14, "Yb–Pt": 3.14}, "neighbours": {"Yb": "12 Pt at 3.14 Å and 4 Hg at 3.28 Å", "Pt": "6 Pt (3 at 2.67 and 3 at 2.68 Å), 3 Hg at 3.14 Å and 3 Yb at 3.14 Å [icosahedron]", "Hg": "12 Pt at 3.14 Å and 4 Yb at 3.28 Å"}, "lowest_mixture_of_other_formulas": [{"formula": "Yb2Pt7", "space_group": "R-3m", "share_of_atoms": 0.625, "formation_energy_eV_per_atom": -0.829, "structure_is_by_analogy": true}, {"formula": "PtHg4", "space_group": "Im-3m", "share_of_atoms": 0.208, "formation_energy_eV_per_atom": -0.153, "structure_is_from": "the Materials Project"}, {"formula": "YbPt5", "space_group": "P6/mmm", "share_of_atoms": 0.167, "formation_energy_eV_per_atom": -0.653, "structure_is_by_analogy": true}], "energy_above_that_mixture_meV_per_atom": -54}, "structure": {"cell": {"a": 7.566}, "sites": [["Yb", "4a", 0, 0, 0], ["Pt", "16e", 0.6247, 0.6247, 0.6247], ["Hg", "4c", 0.25, 0.25, 0.25]], "relaxed_in": "r²SCAN", "before_relaxation": {"source": "a calculated one from the Open Quantum Materials Database", "space_group": "F-43m", "cell": {"a": 7.599}, "sites": [["Yb", "4a", 0, 0, 0], ["Pt", "16e", 0.6248, 0.6248, 0.6248], ["Hg", "4c", 0.25, 0.25, 0.25]]}}, "notes_on_the_results": {"notes": ["The relaxed crystal is itself among the listed phases, one from OQMD.", "DFT often gives a metal weak moments that the real one lacks, so this one's may not be real.", "Spin–orbit coupling's change in the states at the Fermi level is so large that it may come from a sharp peak in the density of states, and is then unreliable.", "Spin–orbit coupling takes its largest spin moment from 0.43 to 0.24 μB."]}, "run_times": {"relaxation_and_ground_state": ["The learned potential PET-MAD, first guess at the structure, which DFT may not use (6 atoms): 12 s on 4 vCPUs (AMD EPYC).", "r²SCAN single point, 9 runs: from 3 s (6 atoms, 7×7×7 k-mesh, light settings) to 17 s (12 atoms, 256 k-points, spin-polarised, light settings) on 4 vCPUs (AMD EPYC), summing to 70 s.", "r²SCAN relaxation (6 atoms, 7×7×7 k-mesh, spin-polarised, 4 steps): 8 s on 4 vCPUs (AMD EPYC).", "r²SCAN single point with band energies (6 atoms, 9×9×9 k-mesh, bands at 72 k-points, spin-polarised): 12 s on 4 vCPUs (AMD EPYC).", "r²SCAN single point with density of states (6 atoms, 6×6×6 k-mesh, 12×12×12 k-mesh for the density of states, spin-polarised): 12 s on 4 vCPUs (AMD EPYC).", "r²SCAN+SOC single point with density of states (6 atoms, 6×6×6 k-mesh, 12×12×12 k-mesh for the density of states): 3.1 min on 16 vCPUs (Intel Xeon).", "Together these used 57 vCPU-minutes."]}}